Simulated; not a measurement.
{"formula": "CuC4N10H10Br2", "space_group": "P-1", "property": "magnetic ordering temperature, exchange couplings and magnons", "method": {"name": "r²SCAN+rVV10 fit to collinear orders' energies, with a classical Monte Carlo", "program": "The DFT code and UppASD 6.0.2", "known_error": "Our tests had too few crystals with such spins to give its error."}, "notes": ["These values belong to the calculated collinear order, which may well not be the real one, and another order would have others.", "The couplings are from the energies of collinear orders, with the relaxed crystal held. 14 runs were made, in cells of up to 54 atoms. The k-meshes have 18 to 24 points.", "This fit gave KCuF₃ five times its measured temperature, so with spins on Cu its temperatures may be far too high.", "The model leaves out anisotropy, which can hold a collinear order against a small gain.", "The Curie–Weiss temperature is much rougher than an ordering temperature, and can have the wrong sign where couplings compete.", "A coupling's neighbours are the number of such pairs that an atom of its first site has, on average.", "With the same couplings, quantum spins S would have mean-field and Curie–Weiss temperatures (S + 1)/S times as large as these classical ones.", "The remaining notes are on the crystal's structure and ground state.", "r²SCAN binds monovalent Cu in halides too weakly against divalent Cu and the metal, by 0.3 to 0.5 eV for each Cu atom in our tests against measurement. So it makes the real CuCl, CuBr and CuI unstable, and halides with less Cu too stable.", "Without a U, the gap in r²SCAN+rVV10 of a compound with moments on an open d shell can be several times too narrow.", "r²SCAN+rVV10 can choose the wrong magnetic order, or give one to a crystal that really has none."], "caution": "Some of these results are doubtful; see the notes after them.", "values": {"curie_temperature_K": null, "mean_field_temperature_K": null, "curie_weiss_temperature_K": -1.0, "model_keeps_the_order": false, "magnon_bandwidth_meV": null, "mean_spins_with_what_they_induce_μB": {"Cu": 1.0}, "chief_couplings": [{"pair": "Cu–Cu", "distance_Å": 6.38, "neighbours": 2, "J_meV": 0.01}, {"pair": "Cu–Cu", "distance_Å": 8.13, "neighbours": 2, "J_meV": -0.11}, {"pair": "Cu–Cu", "distance_Å": 9.02, "neighbours": 2, "J_meV": -0.03}]}, "structure": {"cell": {"a": 5.136, "b": 6.376, "c": 9.022, "alpha": 99.41, "beta": 102.87, "gamma": 90.81}, "sites": [["Cu", "1a", 0, 0, 0], ["C", "2i", 0.3174, 0.7432, 0.53], ["C", "2i", 0.4702, 0.7917, 0.1806], ["N", "2i", 0.1582, 0.8883, 0.299], ["N", "2i", 0.2355, 0.8898, 0.1686], ["N", "2i", 0.3438, 0.7942, 0.3831], ["N", "2i", 0.3868, 0.2327, 0.9308], ["N", "2i", 0.4562, 0.2695, 0.6823], ["H", "2i", 0.2378, 0.5793, 0.5122], ["H", "2i", 0.18, 0.8513, 0.5742], ["H", "2i", 0.2525, 0.3484, 0.918], ["H", "2i", 0.5144, 0.7587, 0.6081], ["H", "2i", 0.4928, 0.7444, 0.9611], ["Br", "2i", 0.0124, 0.6622, 0.8225]], "relaxed_in": "r²SCAN+rVV10", "starting_structure": "a measured one from the Crystallography Open Database"}, "ground_state": {"method": "r²SCAN+rVV10", "program": "dft", "energy_above_hull_meV_per_atom": 252, "magnetic_order": "ferromagnetic", "kind_of_order_is_decided_in_this_method": false}, "notes_on_the_results": {"notes": ["They are fitted to E = −Σ J e·e over pairs of unit vectors, so a positive J favours parallel spins. There are 5 couplings, out to 9.3 Å, which take in those of longer bonds. Of the couplings, 2 are too small to tell from none, and taken as none. The fit has no separate term for one bond within that reach, at 8.24 Å, so its coupling is either missing or taken in by others. The fit misses the energies by 0.00 meV per spin, where those energies span 0.29 meV per spin. One of the orders lies 0.28 meV per spin below the calculated order.", "All of one atom's couplings add up to: Cu −0.27 meV.", "Cooled in UppASD, the model ends in another collinear order, 0.28 meV per spin below this order. In that state the Cu–Cu pairs at 8.13 Å that are parallel in this order have a mean cosine of −1.00, and the Cu–Cu pairs at 9.02 Å that are parallel in this order have a mean cosine of −1.00.", "In a classical Monte Carlo (UppASD) the cooled state orders at 0.60 K, against 1.1 K in mean field. Since that state isn't the collinear order that was calculated, neither of its temperatures is given as a value. In one direction the order has next to no stiffness, so the Monte Carlo's figure depends much on the shape of the sample that was simulated, and isn't given as a value.", "The remaining notes are on the crystal's structure and ground state.", "The magnetic order is undecided, since the lowest states are too close to rank with confidence.", "The gap depends on the order: in r²SCAN+rVV10 and on the same k-points, another state, with opposed spins and no net moment, has a gap that is 0.08 eV wider."]}, "run_times": {"this_property": ["r²SCAN+rVV10 single point, 14 runs (54 atoms, spin-polarised): from 14 s (18 k-points) to 41 s (24 k-points) on 16 vCPUs (Intel Xeon), summing to 4.9 min.", "UppASD, classical Heisenberg Monte Carlo temperature scan with the model's ground state (1 spin and 3 couplings per cell, supercells of some thousands of spins): 18 s on 16 vCPUs (Intel Xeon).", "Together these used 83 vCPU-minutes."]}}